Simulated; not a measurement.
{"formula": "V2MnCo3Ga2", "space_group": "Pn-3m", "property": "magnetic ground state among collinear orders", "method": {"name": "r²SCAN", "program": "dft", "known_error": "On metals of V to Ni other than oxides and halides in our tests, it told rightly whether a magnet has a net moment or is an antiferromagnet in 82 of 96, made strong magnets' net moments 14% too large on average, and gave moments to 13 of 22 that have no magnetic order. Its competing phases and elements may have used any of our builds. Put on one zero, their energies agreed within 0.13 meV per atom in nine of ten, but about one magnetic run in fifty ended in another state."}, "notes": ["The moments are spins alone, and a site's is that within a sphere whose radius is about 0.4 of its atom's shortest bond.", "The polarisation is averaged over about 0.1 eV.", "r²SCAN puts the magnetic metals Cr, Fe and Co too low in energy beside many of their compounds, so one that has been made can seem unstable, most of all where that element is among its competing phases.", "r²SCAN can give a metal moments that are too large, or that the real one lacks, and can choose the wrong order."], "caution": "Some of these results are doubtful; see the notes after them.", "values": {"magnetic_order": "ferrimagnetic", "kind_of_order_is_decided_in_this_method": true, "net_moment_μB_per_formula_unit": 2.0, "magnetisation_T": 0.25, "site_moments_μB": {"V": 0.55, "Mn": -2.17, "Co": 1.09}, "spin_polarisation_at_fermi_level_percent": 100, "whole_band_gap_of_the_insulating_spin_eV": 0.45, "list_of_orders": [{"order": "the ground state's order (spins opposed in all of the Co–Mn pairs at 2.89 Å, none of the Co–Co pairs at 2.89 Å and all of the Co–Mn pairs at 4.09 Å)", "energy_meV_per_magnetic_atom": -46}, {"order": "spins opposed in 2/3 of the Co–Mn pairs at 2.89 Å, 1/3 of the Co–Co pairs at 2.89 Å and 2/3 of the Co–Mn pairs at 4.09 Å", "energy_meV_per_magnetic_atom": -13.1}, {"order": "spins opposed in half of the Co–Mn pairs at 2.89 Å, 1/3 of the Co–Co pairs at 2.89 Å and half of the Co–Mn pairs at 4.09 Å", "energy_meV_per_magnetic_atom": -6.3}, {"order": "parallel spins on Mn and Co with V opposed (2.8 μB on Mn)", "energy_meV_per_magnetic_atom": 0}]}, "structure": {"origin_choice": 2, "cell": {"a": 5.748}, "sites": [["V", "4b", 0, 0, 0], ["Mn", "2a", 0.25, 0.25, 0.25], ["Co", "6d", 0.25, 0.75, 0.75], ["Ga", "4c", 0.5, 0.5, 0.5]], "relaxed_in": "r²SCAN", "starting_structure": "a calculated one from the Materials Project"}, "ground_state": {"method": "r²SCAN", "program": "dft", "energy_above_hull_meV_per_atom": 39}, "notes_on_the_results": {"notes": ["By their coarse meshes of k-points, the list's energies can be several meV off.", "Spins are opposed in all of the Mn–V pairs at 2.49 Å and in none of the Co–Co pairs at 2.87 Å.", "This is the lowest state found from 32 collinear starts. The list's distances and energies, per V or Mn or Co atom, are from rougher runs with fewer k-points, on the structure relaxed from parallel spins. With the two compared states relaxed and with the full k-points, this state lies 47 meV per V or Mn or Co atom below the state whose large Mn and Co spins are parallel. The list leaves out further states, from +6.5 up.", "It is a half-metal, with its gap in the minority spin."]}}